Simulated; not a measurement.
{"formula": "C7H12N4O3S", "space_group": "P2_1", "property": "refractive index and optical absorption", "method": {"name": "r²SCAN+rVV10 by independent particles, moved to HSE06's gap, without excitons, local fields, phonons or spin–orbit coupling", "program": "dft", "known_error": "In our tests on three crystals of molecules or rare-gas atoms the refractive index was 6 to 9% too high, partly because their relaxed cells are denser than the measured ones."}, "notes": ["Local fields, which are strong in a molecule or a molecular ion, would lower the index most along its bonds, and can halve the birefringence, though they hardly changed a carbonate's.", "The onsets rest on HSE06's gap, which is too narrow in such crystals, and leave out excitons, which lower a real edge and so take back much of that error, or reverse it. In our two tests, that gap lay 0.3 and 0.4 eV above the measured edge of absorption.", "The remaining notes are on the crystal's structure and ground state.", "In a crystal of molecules, the gap in r²SCAN+rVV10 was typically 35 to 45% narrower than by G₀W₀ in our tests."], "values": {"refractive_index_at_long_wavelengths": 1.75, "electronic_permittivity": 3.06, "refractive_index_at_589_nm": 1.79, "refractive_index_at_589_nm_by_polarisation": {"along b": 1.68, "nearly perpendicular to the bc plane": 1.77, "at 4° from c": 1.92}, "birefringence_at_long_wavelengths": 0.2, "birefringence_at_589_nm": 0.244, "abbe_number": 23, "onset_of_direct_absorption_at_1_per_μm_eV": 4.39, "onset_above_band_gap_eV": 0.17, "onset_of_direct_absorption_at_10_per_μm_eV": 4.6, "direct_absorption_at_589_nm_per_μm": 0, "efficiency_of_an_ideal_solar_cell_0.5_μm_thick_by_direct_absorption_percent": 0.0}, "structure": {"cell": {"a": 5.477, "b": 7.229, "c": 12.252, "beta": 93.09}, "sites": [["C", "2a", 0.0452, 0, 0.1341], ["C", "2a", 0.0505, 0.3187, 0.406], ["C", "2a", 0.0609, 0.2999, 0.5185], ["C", "2a", 0.2412, 0.253, 0.3459], ["C", "2a", 0.2616, 0.2125, 0.5728], ["C", "2a", 0.4397, 0.1617, 0.3985], ["C", "2a", 0.4489, 0.1415, 0.5105], ["H", "2a", 0.0736, 0.2449, 0.913], ["H", "2a", 0.0866, 0.8537, 0.435], ["H", "2a", 0.1034, 0.8866, 0.6359], ["H", "2a", 0.1206, 0.2092, 0.723], ["H", "2a", 0.2162, 0.694, 0.837], ["H", "2a", 0.2462, 0.779, 0.0887], ["H", "2a", 0.3217, 0.469, 0.8541], ["H", "2a", 0.3898, 0.0995, 0.7171], ["H", "2a", 0.3965, 0.155, 1.0115], ["H", "2a", 0.3973, 0.5709, 0.4486], ["H", "2a", 0.4134, 0.6073, 0.6481], ["H", "2a", 0.4546, 0.0695, 0.8996], ["O", "2a", 0.0381, 0.4171, 0.1755], ["O", "2a", 0.4315, 0.1877, 0.9361], ["O", "2a", 0.4864, 0.3786, 0.1878], ["N", "2a", 0.0759, 0.8245, 0.1051], ["N", "2a", 0.1791, 0.5576, 0.8449], ["N", "2a", 0.2472, 0.1068, 0.1419], ["N", "2a", 0.2786, 0.1992, 0.6844], ["S", "2a", 0.2455, 0.2995, 0.2058]], "relaxed_in": "r²SCAN+rVV10", "starting_structure": "a measured one from the Crystallography Open Database"}, "ground_state": {"method": "r²SCAN+rVV10", "program": "dft", "energy_above_hull_meV_per_atom": 154, "magnetic_order": "none"}, "notes_on_the_results": {"notes": ["Every transition is moved up by 0.83 eV, which makes the least direct gap 4.22 eV, as in HSE06. That is also its band gap.", "The transition across r²SCAN+rVV10's least direct gap, at Γ, is weak: its Kane energy 2|p|²/m is 0.10 eV, as a mean over polarisations. The first transition at that point whose mean Kane energy is 1 eV or more lies 0.64 eV higher.", "Some polarisation reaches 1 per μm at 4.22 eV, and at 4.48 eV all of them do, a spread of 0.26 eV. The first polarisation lies along b and the last perpendicular to the ab plane, 90° apart.", "Up to 11 eV, the mean ε₂, smoothed by 0.1 eV, has peaks of 5.8 at 4.8 eV, 3.2 at 6.3 eV and 2.5 at 7.0 eV.", "The remaining notes are on the crystal's structure and ground state.", "Its volume ends 6% smaller than in the measured structure from which it began. The calculation leaves out thermal and zero-point expansion."]}, "run_times": {"this_property": ["HSE06 single point with band energies (54 atoms, 18 k-points, bands at 6 k-points): 49 s on 16 vCPUs (Intel Xeon).", "r²SCAN+rVV10 single point with independent-particle optics (54 atoms, 36 k-points, 18-point k-mesh for the optics, 207 bands, k·p interpolation between the k-points): 39 s on 16 vCPUs (AMD EPYC).", "r²SCAN+rVV10 single point with independent-particle optics (54 atoms, 36 k-points, 1 k-point for the optics, 74 empty bands): 46 s on 16 vCPUs (Intel Xeon).", "Together these used 36 vCPU-minutes."]}}